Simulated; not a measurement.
{"property": "adsorption energy", "adsorbate": "EtCOOH", "adsorbate_name": "propionic acid", "adsorbate_formula": "C3H6O2", "surface": "bare Mo(110)", "series": ["Adsorption of the carboxylic acids, RCOOH, on bare Mo(110), changing the group R", "Adsorption of ethyl compounds, EtX, on bare Mo(110), changing the head group X", "Adsorption of EtCOOH on the close-packed faces of bare metals, changing the metal", "Adsorption of EtCOOH on the metals, nitrides and oxides that meet in selective deposition, changing the surface"], "definition": "The energy of the slab with one adsorbate, less those of the relaxed clean slab and the free adsorbate, so that a negative one means binding. It has no zero-point, thermal or spin–orbit term.", "method": "Plane-wave PAW DFT, with a dipole correction and Gaussian smearing of 0.2 eV, extrapolated to none. r²SCAN+rVV10 relaxed the slabs at a cutoff of 570 eV with a Γ-centred 3×3 mesh. rev-vdW-DF2 and vdW-DF2 each relaxed the lowest structure and its references again, with no search of its own (so a looser form may be lower in it) and with the slab scaled to its own lattice, at 510 eV (570 for vdW-DF2). The free adsorbate is in a box, at Γ with 0.01 eV of smearing, relaxed from a conformer that the learned potential OrbMol chose. The DFT code's cutoffs are the middle of a smooth edge, and its single points have its search for lower electronic states. The slab's runs have no spin.", "slab": "The slab was cut from the bulk crystal, with 4 atomic layers. The lowest 2 are held at the bulk's places. Its cell has 64 Mo, and one adsorbate on one side, which is 0.89 per nm².", "search": "The learned potential PET-MAD with D3 and another learned potential proposed poses from 240 starts and 48 further moves. DFT took a few steps in 10 trials, and went on to relax 3. The search was for the whole molecule, and didn't look for its reactions, whose products may lie much lower. Starts were put in contact, so a barrier may lie between the gas and a structure here.", "known_errors": "Against 16 measured energies of NH₃ and small organic molecules on Cu, Ag, Au and Pt, r²SCAN+rVV10 failed our check. It missed them by 0.22 eV on average (31% of their mean), always binding too strongly, and changes between like cases by 0.22 eV (42%). The other methods' errors in the energies were 11% in rev-vdW-DF2, 34% in vdW-DF2 and 55% in RPBE (4 cases). Against the RPA on its own structures, on Cu, Ru, Mo and TiN, r²SCAN+rVV10 bound molecules more strongly by 0.42 eV on average (44%, in 38 cases), and atoms and radicals by 0.45 eV (12%, in 17). rev-vdW-DF2 did so by 21% and 13%. In 70 random cases, two searches that were at least as thorough as this one differed by over 0.05 eV in five (by up to 1.2 eV, or about 50%), and in a sixth only one of them found a minimum with the molecule whole. So a lower structure is missed in a few per cent or more. In 25 cases, 1.3 to 2 times the area moved the energy by 0.02 eV on average (1%), and 0.19 at most. On ten metallic faces two more held layers moved CO's and O's energies by 0.06 eV on average (2%), and by 0.13 at most.", "adsorption_energy_eV": {"r²SCAN+rVV10": -2.01, "rev-vdW-DF2": -1.77, "vdW-DF2": -1.22}, "agreement": "The 3 functionals agree on the sign. They span 0.79 eV, or 39% of r²SCAN+rVV10's value.", "log10_of_the_desorption_rate_per_s": {"about": "Only an estimate, which takes the binding energy for the barrier. Its prefactor of 1e16 per second is assumed, and could be off by two or three powers of ten. Each 0.1 eV of error in the energy is about another, and r²SCAN+rVV10 mostly binds too strongly, so the true rate is probably higher, and may lie outside the range. A reaction may come first.", "150 °C": {"r²SCAN+rVV10": -8, "range_over_the_functionals": [-8, 1]}, "300 °C": {"r²SCAN+rVV10": -2, "range_over_the_functionals": [-2, 5]}}, "in_r²SCAN+rVV10": {"geometry": {"about": "A bond here is a distance within 0.4 Å of the sum of two covalent radii, or 0.3 Å with H.", "binding": "1 of its C is bonded to 1 Mo of the surface; 1 of its O is bonded to 3 Mo of the surface; 1 of its O is bonded to 1 Mo of the surface.", "bonds_to_the_surface": {"adsorbate C (which had bonds to 1 C and 2 O) to surface Mo": {"ang": [2.17], "bond_index_ICOBI": [0.55]}, "adsorbate O (which had bonds to 1 C) to surface Mo": {"ang": [2.14, 2.18, 2.33], "bond_index_ICOBI": [0.36, 0.3, 0.19]}, "adsorbate O (which had bonds to 1 C and 1 H) to surface Mo": {"ang": [2.24], "bond_index_ICOBI": [0.27]}}, "height_of_its_lowest_O_over_the_outermost_Mo_ang": 1.44, "its_most_changed_bonds_free_and_adsorbed_ang": {"C–O": [[1.204, 1.446], [1.356, 1.438]]}, "largest_move_in_the_slab_but_for_H_ang": {"Mo": 0.16}, "shortest_distance_to_its_periodic_images_ang": 6.47}, "parts_of_the_energy_eV": {"straining_the_slab": 0.2, "straining_the_adsorbate": 3.74, "between_its_periodic_images_without_the_slab": 0.01, "joining_the_two_in_those_shapes": -5.96}, "rVV10's_term_within_the_whole_eV": -0.48, "bader_charges_e": {"net_on_the_adsorbate's_atoms": -1.04, "at_its_closest_bonds_before_and_after": {"adsorbate C (which had bonds to 1 C and 2 O)": [1.63, 0.62], "adsorbate O (which had bonds to 1 C and 1 H)": [-1.15, -1.17], "adsorbate O (which had bonds to 1 C)": [-1.23, -1.16], "surface Mo": [-0.07, 0.3]}}, "dipole_of_the_free_adsorbate_debye": 1.65, "work_function_clean_and_covered_eV": [4.74, 4.0], "d_band_centre_of_the_clean_site_from_the_fermi_level_eV": {"Mo": -0.22}, "other_relaxed_structures": [{"binding": "1 of its C is bonded to 1 Mo of the surface; 1 of its O is bonded to 3 Mo of the surface; 1 of its O is bonded to 1 Mo of the surface.", "closest_bonds": ["adsorbate C (which had bonds to 1 C and 2 O) to surface Mo, 2.16 Å", "adsorbate O (which had bonds to 1 C) to surface Mo, 2.13 Å"], "energy_from_the_same_zero_eV": -1.98}, {"binding": "1 of its O is bonded to 2 Mo of the surface.", "closest_bonds": ["adsorbate O (which had bonds to 1 C) to surface Mo, 2.22 Å", "adsorbate O (which had bonds to 1 C) to surface Mo, 2.30 Å"], "energy_from_the_same_zero_eV": -1.34}], "structure": {"about": "In Å, from the slab's nearest atom, with z along the outward normal.", "cell_ang": [[10.891, 0.0, 0.0], [-3.63, 10.268, 0.0], [0.0, 0.0, 28.0]], "adsorbate": ["C 0.70 3.81 3.41", "C 1.44 2.48 3.39", "C 1.58 1.84 2.04", "O 0.30 1.57 1.42", "O 2.26 0.58 2.16", "H 0.64 4.20 4.43", "H 1.23 4.55 2.80", "H -0.31 3.71 3.02", "H 2.45 2.60 3.79", "H 0.91 1.76 4.05", "H 1.74 -0.05 2.69"], "nearest_atoms_of_the_slab": ["Mo 0.00 0.00 0.00", "Mo 1.84 2.65 0.04", "Mo -0.97 2.66 0.02", "Mo 2.82 -0.02 0.08", "Mo 0.92 5.17 -0.02", "Mo 0.91 1.32 -2.15", "Mo -1.80 5.17 -0.03", "Mo 4.55 2.62 -0.04", "Mo -2.74 0.03 -0.04", "Mo 0.88 -2.51 -0.03", "Mo 3.63 5.18 -0.04"]}}, "as_the_other_functionals_relaxed_it": {"rev-vdW-DF2": {"lattice_longer_by_percent": 0.1, "binding": "1 of its C is bonded to 1 Mo of the surface; 1 of its O is bonded to 2 Mo of the surface; 1 of its O is bonded to 1 Mo of the surface.", "bond_from_its_C_to_Mo_ang": 2.22}, "vdW-DF2": {"lattice_longer_by_percent": 2.7, "binding": "1 of its C is bonded to 1 Mo of the surface; 1 of its O is bonded to 2 Mo of the surface; 1 of its O is bonded to 1 Mo of the surface.", "bond_from_its_C_to_Mo_ang": 2.27}}, "orbital_levels_from_the_vacuum_eV": {"about": "An empty level within 1.2 eV of the vacuum is left out.", "r²SCAN+rVV10": {"free_adsorbate": {"highest_filled": -6.78}}}, "runs_below": "They are those on the slab with its adsorbate, and any that ran out of memory. The references' had like inputs, and are left out with their warnings. The first steps were stopped after six on purpose, which the DFT code can call a failure.", "run_times": ["relaxations with a learned potential, and not DFT (75 atoms): 17 s on one shared H100.", "search for poses with the learned potential PET-MAD-S 1.6.0 and D3 (75 atoms): 626 s on 16 vCPUs (AMD EPYC).", "r²SCAN+rVV10 first steps from several poses in the DFT code, 3 runs (75 atoms): 1,010 to 2,566 s each on 8 vCPUs (AMD EPYC).", "r²SCAN+rVV10 relaxation, 2 runs (75 atoms): 293 to 498 s each on 8 vCPUs (AMD EPYC).", "run in the DFT code that needed more memory, 2 runs: 310 to 617 s each on 8 vCPUs (AMD EPYC).", "r²SCAN+rVV10 single point (75 atoms): 483 s on 16 vCPUs (AMD EPYC).", "r²SCAN+rVV10 single point, 2 runs (75 atoms): 500 to 571 s each on 8 vCPUs (AMD EPYC).", "rev-vdW-DF2 relaxation (75 atoms): 643 s on 8 vCPUs (AMD EPYC).", "rev-vdW-DF2 single point (75 atoms): 108 s on 8 vCPUs (AMD EPYC).", "vdW-DF2 relaxation (75 atoms): 739 s on 8 vCPUs (AMD EPYC).", "vdW-DF2 single point (75 atoms): 96 s on 16 vCPUs (AMD EPYC)."]}